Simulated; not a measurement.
{"formula": "Mg8Sn2Bi", "space_group": "C2/m", "property": "Mössbauer parameters", "of": {"nucleus": "119Sn"}, "method": {"name": "r²SCAN", "program": "dft", "known_error": "In our tests its isomer shifts missed 27 measured ones by 0.12 mm/s on average, and its splittings were typically a quarter off, and too large for tin(II)."}, "notes": ["The parameters are for atoms at rest. Velocities are for the γ ray of 23.87 keV. The splitting has the sign of eQVzz, for the excited level's tabulated quadrupole moment Q of −132 mb (Stone, IAEA, INDC(NDS)-0833, 2021).", "The isomer shift is against CaSnO₃ or SnO₂, from the density at the nucleus by a straight line that is fitted to the measured shifts of 27 sites. How well it ranks similar crystals hasn't been tested.", "Spin–orbit coupling is left out, which can move the gradients at and beside Sn and Bi. In our tests it moved some heavy elements' by next to nothing, and Bi's in Bi₂Se₃ by over half.", "Where the asymmetry is near 1, the signs and Vzz's axis say little."], "structure": {"cell": {"a": 16.564, "b": 4.518, "c": 7.32, "beta": 107.64}, "sites": [["Mg", "4i", 0.093, 0, 0.4744], ["Mg", "4i", 0.1763, 0, 0.9245], ["Mg", "4i", 0.3387, 0, 0.7579], ["Mg", "4i", 0.4662, 0, 0.2705], ["Sn", "4i", 0.2939, 0, 0.3158], ["Bi", "2a", 0, 0, 0]], "relaxed_in": "r²SCAN", "starting_structure": "a calculated one from the Alexandria database"}, "values": {"sites": {"Sn": {"isomer_shift_mm_per_s": 2.1, "quadrupole_splitting_mm_per_s": 0.58, "Vzz_1e21_V_per_m2": -6.33, "asymmetry": 0.83, "Vzz_axis": "along b"}}}, "ground_state": {"method": "r²SCAN", "program": "dft", "energy_above_hull_meV_per_atom": 118, "magnetic_order": "none"}, "notes_on_the_results": {"notes": ["By Löwdin's projections, Sn's valence shell holds 1.79 s and 4.22 p electrons, of which the p orbital along the axis of Vzz holds 1.45 electrons, and the two across it 1.38 each on average. These counts move charge from anions to cations, so they compare only between sites with like neighbours, and to about 0.03 electron. In our tests an imbalance of under 0.2 electron followed the gradient poorly. In a few test crystals an s electron was worth about +3.6 mm/s of shift, and a p electron −0.4."]}, "run_times": {"this_property": ["r²SCAN single point with electric field gradients, 2 runs (11 atoms): 10 s (384 k-points) and 17 s (768 k-points) on 16 vCPUs (AMD EPYC).", "r²SCAN single point (11 atoms, 384 k-points): 18 s on 16 vCPUs (AMD EPYC).", "Together these used 12 vCPU-minutes."]}}